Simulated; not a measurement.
{"material": "amorphous SiO₂/largely crystalline HfO₂ with an oxide layer of Tb, at 10.9×10¹⁴ cations/cm²", "family": "thinner and thicker dipole layers between amorphous silica and largely crystalline hafnia", "design": {"dopant": "Tb", "codopant": null, "share": 50, "cations": 12}, "added_cations_1e14_per_cm2": {"Tb": 10.88}, "method": "Learned potentials made this structure. NEP89 quenched the two films, and PET-MAD relaxed them, and then, with every mass set to 25 u, melted the middle of the stack at 5000 K, held it at 3200 K for 4.5 ps, cooled it to 1400 K in 9 ps and then to 100 K, and relaxed it. r²SCAN in our DFT code at 500 eV (PAW, Γ point, dipole correction) then relaxed it for up to 12 steps, towards 0.12 eV/Å. Atoms tagged 0 stayed where the potentials put them, and those tagged 2 moved as one body. The undoped stacks' and crystalline oxides' values were calculated beforehand in our DFT code, with the same PAW files. A threshold shift is the vacuum step of a blank, which is the same stack with a layer of HfO₂, less this stack's. The learned potential is poor for open 4f shells, so it melted Y in place of Tb, and only the DFT relaxation tells the two apart. There Tb is trivalent, with its 4f electrons held in the core, so their levels are left out of the gap. The blank's layer has as many cations as this one. What HSE06 adds to the blank is taken from a blank with eight. No cell was tested for whether bonds still join the silica to the hafnia.", "check_against_measurements": "At this dose the method failed its check. With La, Al and Y, mean shifts from the blank were 0.37 V off, where predicting no shift gives 0.29, though the three came out in the measured order. From the stack with no layer, which wasn't the check's zero, they were 0.20 V off. The measured values were interpolated or scaled from other doses, and the other elements and quantities are unchecked at this one. No measured shift was compared for Tb.", "limits": "There is no silicon channel, gate metal or fixed charge, and the layer was put at the interface by hand. The potentials have no explicit long-range electrostatics. PET-MAD's energies favour large dipoles more than r²SCAN's do, so it probably exaggerates differences between layers. The slab's free faces can set its gap. The melt's height is fixed by an assumed volume for each oxide, which the added thickness mostly repeats.", "note": "This is one small glass. Its step scatters from glass to glass by 0.6 to 1.2 V, depending on the layer, so only the mean of many is a prediction. A state's shares are as our DFT code divides it among the atoms, and another division would give other shares.", "caution": "Some of these results are doubtful; see the notes after them.", "zero_of_the_shifts": "The blank only adds HfO₂ to HfO₂, which should shift nothing, yet its vacuum step lies 0.41 ± 0.05 V from that of the stack with no layer, for an unknown cause. So the zero of these shifts is unsure by about that much, and those from the blank were mostly more negative than the measured ones.", "threshold_shift_of_all_cells_V": {"mean": -0.633, "standard_error": 0.089, "cells": 128, "mean_from_the_stack_with_no_layer": -0.223}, "r2SCAN": {"vacuum_step_hafnia_less_silica_eV": -1.491, "slab_gap_eV": 3.31, "highest_filled_state_shares": {"O": 0.95, "Si": 0.01, "Hf": 0.01, "Tb": 0.03}, "lowest_empty_state_shares": {"O": 0.4, "Si": 0.0, "Hf": 0.58, "Tb": 0.01}, "threshold_shift_V": -0.196, "largest_force_left_eV_per_angstrom": 0.274, "dopants": {"Tb": {"effective_coordination_number": 5.13, "oxygen_bond_angstrom": 2.282, "share_of_its_oxygens_on_Si": 0.39, "share_of_its_oxygens_on_Hf": 0.58}}, "Si_O_Si_bridges": 41, "oxygens_on_one_Si": 14, "O_O_bonds": 0}, "structure_from_the_learned_potentials": {"cell_angstrom": [10.5, 10.5, 31.0], "elements": "O O O O O Si O Si O O O O Si O Si O Si O Si O O O O Si O Si Si Si O Si O O O Si O Si Si O Si Si O O Si O O Si O Si O O O O O O O Si Si O O O O Si O O O O O O Si O O Si O Hf O O O O Hf Hf O O Hf O O Hf O O Hf O Hf O O O O O Hf O Hf O O O O O O O Hf O O O Hf Hf Hf O O Hf O Hf Hf O O O Hf Hf Hf O O O O O O Hf Hf Hf O O Hf O O O O O O Hf O O Tb Tb Tb O Tb O O O Tb Tb O O O Tb O O Tb O O O Tb Tb O Tb O Tb O O", "tags": "000101110101011001100000000101101110000000101101110011000101111110111101122221211211221121212222121122221221211221121212221111222112111211111212111111111111111111111111111111", "positions_angstrom": [[1.98, 3.914, 8.211], [7.871, 2.614, 8.329], [5.545, 5.747, 6.833], [6.545, 8.932, 10.651], [4.013, 0.08, 6.253], [5.716, 1.936, 12.298], [3.756, 5.18, 10.672], [1.477, 5.269, 11.781], [9.98, 6.447, 5.451], [5.308, 4.609, 14.621], [4.756, 4.007, 8.601], [6.585, 0.759, 11.621], [0.583, 4.335, 8.941], [7.268, 9.353, 13.277], [3.818, 6.717, 11.258], [0.914, 9.46, 9.191], [7.845, 2.907, 6.714], [0.284, 5.715, 12.815], [1.962, 0.097, 9.851], [8.814, 4.104, 6.193], [8.344, 1.584, 5.879], [6.611, 7.559, 8.51], [1.002, 4.284, 5.797], [5.262, 9.753, 6.869], [1.362, 9.98, 6.677], [8.335, 0.04, 6.401], [10.143, 5.045, 6.292], [9.897, 0.774, 11.488], [5.351, 8.254, 6.246], [8.821, 5.416, 19.06], [8.994, 9.822, 11.397], [2.798, 0.661, 8.505], [6.241, 5.331, 10.399], [7.315, 9.819, 11.725], [7.316, 5.188, 12.814], [9.176, 7.733, 6.09], [5.084, 4.227, 7.031], [10.095, 8.07, 7.386], [2.203, 3.553, 6.623], [0.196, 9.522, 7.742], [6.27, 3.27, 6.463], [4.989, 9.603, 8.456], [6.764, 4.234, 13.99], [9.394, 0.018, 7.656], [8.8, 1.742, 10.81], [5.012, 4.291, 10.182], [2.123, 1.965, 6.318], [9.14, 4.444, 16.11], [10.269, 0.871, 13.062], [5.199, 2.943, 11.103], [6.756, 10.362, 6.74], [8.835, 9.25, 5.472], [2.173, 6.812, 11.567], [4.611, 6.897, 12.617], [10.26, 2.956, 9.113], [2.582, 0.539, 6.905], [6.294, 7.138, 6.963], [4.32, 7.666, 10.045], [7.734, 7.048, 6.282], [10.243, 3.255, 16.021], [8.447, 4.21, 10.505], [7.642, 5.429, 11.228], [10.141, 6.383, 19.232], [8.477, 6.778, 11.123], [0.758, 0.958, 10.626], [10.331, 5.324, 7.894], [4.624, 1.242, 13.303], [0.785, 5.123, 10.313], [8.76, 2.877, 9.675], [7.861, 4.156, 15.188], [3.7, 4.014, 6.215], [5.6, 8.452, 9.448], [8.927, 2.409, 21.933], [1.739, 7.473, 24.021], [5.236, 0.79, 25.549], [10.488, 1.104, 23.722], [5.235, 3.597, 25.487], [1.695, 0.176, 17.719], [8.74, 2.223, 24.016], [6.85, 6.657, 21.178], [5.459, 7.96, 15.984], [1.736, 0.791, 25.544], [7.13, 3.131, 21.31], [6.459, 8.323, 20.224], [5.24, 8.85, 25.495], [5.24, 7.474, 24.025], [8.726, 4.595, 17.67], [2.266, 10.288, 21.204], [3.49, 10.139, 25.12], [1.9, 7.576, 21.983], [10.49, 10.141, 25.118], [4.524, 5.788, 17.965], [3.488, 1.105, 23.728], [8.739, 6.038, 25.546], [5.234, 6.037, 25.548], [6.993, 8.882, 23.543], [3.635, 0.04, 18.03], [10.488, 6.357, 23.726], [0.575, 7.316, 15.308], [1.394, 7.556, 17.168], [1.737, 6.037, 25.542], [3.488, 6.358, 23.726], [1.735, 3.598, 25.481], [6.988, 6.358, 23.733], [3.898, 1.514, 19.287], [3.482, 3.627, 23.531], [10.486, 4.886, 25.111], [5.355, 2.246, 21.937], [10.488, 8.878, 23.54], [8.752, 7.061, 21.854], [3.527, 1.556, 21.257], [3.484, 4.887, 25.112], [5.237, 2.223, 24.019], [8.518, 10.248, 21.262], [9.264, 0.812, 17.658], [6.99, 10.14, 25.124], [3.53, 3.74, 20.615], [1.737, 2.222, 24.013], [6.697, 10.315, 20.475], [1.742, 8.848, 25.49], [8.737, 3.599, 25.485], [10.483, 3.628, 23.528], [7.272, 1.104, 17.44], [3.149, 5.4, 21.559], [10.472, 0.046, 21.405], [6.039, 2.678, 17.182], [6.986, 3.632, 23.534], [6.989, 1.108, 23.735], [8.74, 8.85, 25.498], [0.809, 3.845, 19.138], [4.454, 0.538, 16.33], [6.987, 4.888, 25.117], [0.16, 3.337, 20.993], [3.506, 8.688, 21.096], [0.149, 8.848, 20.298], [8.743, 0.791, 25.546], [0.131, 6.964, 21.124], [1.676, 2.232, 21.934], [6.129, 4.798, 20.8], [3.887, 8.831, 19.037], [4.844, 10.258, 21.326], [3.497, 8.881, 23.539], [1.12, 5.129, 21.535], [8.74, 7.477, 24.026], [9.774, 8.731, 16.115], [8.807, 4.394, 20.356], [2.537, 0.362, 13.223], [5.679, 7.609, 18.124], [9.064, 10.013, 14.497], [6.342, 10.133, 18.426], [4.209, 6.682, 14.677], [7.306, 0.31, 15.635], [6.673, 2.737, 13.35], [2.904, 6.526, 19.998], [0.57, 2.132, 17.841], [1.215, 4.007, 14.4], [7.492, 6.352, 19.147], [2.162, 4.016, 12.456], [2.195, 5.905, 15.178], [5.438, 9.794, 14.751], [4.911, 7.096, 21.884], [9.908, 5.76, 15.568], [4.859, 3.696, 18.724], [0.079, 8.45, 13.657], [0.106, 1.421, 20.031], [3.399, 9.169, 14.21], [0.119, 9.179, 18.036], [2.277, 5.624, 18.047], [2.339, 2.178, 14.665], [10.299, 7.616, 11.69], [2.858, 10.194, 11.098], [4.272, 2.664, 15.581], [6.948, 1.854, 19.785], [3.105, 3.546, 17.264]]}, "structure_after_r2SCAN": {"cell_angstrom": [10.5, 10.5, 31.0], "elements": "O O O O O Si O Si O O O O Si O Si O Si O Si O O O O Si O Si Si Si O Si O O O Si O Si Si O Si Si O O Si O O Si O Si O O O O O O O Si Si O O O O Si O O O O O O Si O O Si O Hf O O O O Hf Hf O O Hf O O Hf O O Hf O Hf O O O O O Hf O Hf O O O O O O O Hf O O O Hf Hf Hf O O Hf O Hf Hf O O O Hf Hf Hf O O O O O O Hf Hf Hf O O Hf O O O O O O Hf O O Tb Tb Tb O Tb O O O Tb Tb O O O Tb O O Tb O O O Tb Tb O Tb O Tb O O", "tags": "000101110101011001100000000101101110000000101101110011000101111110111101122221211211221121212222121122221221211221121212221111222112111211111212111111111111111111111111111111", "positions_angstrom": [[1.98, 3.914, 8.211], [7.871, 2.614, 8.329], [5.545, 5.747, 6.833], [6.495, 8.866, 10.639], [4.013, 0.08, 6.253], [5.718, 1.843, 12.083], [3.852, 5.139, 10.797], [1.359, 5.429, 11.783], [9.98, 6.447, 5.451], [5.178, 4.545, 14.216], [4.756, 4.007, 8.601], [6.652, 0.732, 11.404], [0.583, 4.335, 8.941], [7.483, 9.354, 13.059], [3.875, 6.728, 11.23], [0.914, 9.46, 9.191], [7.845, 2.907, 6.714], [0.209, 6.134, 12.729], [1.971, 0.096, 9.83], [8.814, 4.104, 6.193], [8.344, 1.584, 5.879], [6.611, 7.559, 8.51], [1.002, 4.284, 5.797], [5.262, 9.753, 6.869], [1.362, 9.98, 6.677], [8.335, 0.04, 6.401], [10.143, 5.045, 6.292], [9.894, 0.871, 11.377], [5.351, 8.254, 6.246], [8.765, 5.359, 18.507], [9.032, 9.928, 11.039], [2.798, 0.661, 8.505], [6.278, 5.414, 10.212], [7.413, 9.81, 11.528], [7.304, 5.16, 12.56], [9.176, 7.733, 6.09], [5.084, 4.227, 7.031], [10.095, 8.07, 7.386], [2.203, 3.553, 6.623], [0.196, 9.522, 7.742], [6.27, 3.27, 6.463], [4.989, 9.603, 8.456], [6.673, 4.224, 13.696], [9.394, 0.018, 7.656], [8.799, 1.94, 10.876], [5.072, 4.33, 10.142], [2.123, 1.965, 6.318], [9.089, 4.289, 15.732], [10.199, 0.898, 12.939], [5.304, 2.931, 10.947], [6.756, 10.362, 6.74], [8.835, 9.25, 5.472], [2.237, 6.845, 11.514], [4.737, 7.062, 12.513], [10.26, 2.956, 9.113], [2.582, 0.539, 6.905], [6.294, 7.138, 6.963], [4.28, 7.596, 9.918], [7.734, 7.048, 6.282], [9.995, 2.962, 15.518], [8.515, 4.391, 10.297], [7.679, 5.571, 11.033], [10.108, 6.324, 18.563], [8.53, 6.915, 10.986], [0.788, 1.011, 10.554], [10.331, 5.324, 7.894], [4.575, 1.083, 12.965], [0.746, 5.221, 10.277], [8.755, 2.962, 9.642], [7.729, 4.269, 14.915], [3.7, 4.014, 6.215], [5.569, 8.422, 9.418], [8.801, 2.374, 21.273], [1.66, 7.413, 23.337], [5.157, 0.73, 24.865], [10.409, 1.043, 23.038], [5.156, 3.537, 24.803], [1.457, -0.043, 17.122], [8.66, 2.163, 23.332], [6.801, 6.559, 20.58], [5.661, 7.912, 15.569], [1.657, 0.73, 24.86], [7.011, 3.1, 20.623], [6.446, 8.266, 19.732], [5.161, 8.79, 24.811], [5.161, 7.414, 23.342], [8.638, 4.294, 17.303], [2.18, 10.214, 20.548], [3.41, 10.078, 24.436], [1.872, 7.452, 21.274], [10.411, 10.08, 24.434], [4.309, 5.845, 17.005], [3.409, 1.044, 23.045], [8.66, 5.978, 24.862], [5.155, 5.976, 24.865], [6.914, 8.822, 22.86], [3.384, -0.169, 17.397], [10.409, 6.296, 23.043], [0.508, 7.246, 14.66], [1.309, 7.648, 16.538], [1.658, 5.976, 24.858], [3.409, 6.297, 23.042], [1.656, 3.537, 24.798], [6.909, 6.298, 23.05], [3.627, 1.407, 18.552], [3.403, 3.566, 22.848], [10.407, 4.826, 24.427], [5.29, 2.179, 21.248], [10.409, 8.817, 22.857], [8.689, 7.028, 21.221], [3.437, 1.504, 20.545], [3.406, 4.827, 24.429], [5.158, 2.162, 23.336], [8.484, 10.173, 20.727], [9.138, 0.514, 16.862], [6.911, 10.08, 24.441], [3.433, 3.58, 19.979], [1.658, 2.162, 23.329], [6.668, 10.245, 19.945], [1.663, 8.788, 24.806], [8.658, 3.538, 24.801], [10.404, 3.568, 22.844], [7.114, 1.105, 17.01], [3.101, 5.299, 20.88], [10.433, -0.049, 20.8], [5.786, 2.629, 16.711], [6.908, 3.571, 22.85], [6.91, 1.048, 23.051], [8.661, 8.789, 24.814], [0.65, 3.748, 18.544], [4.384, 0.339, 15.833], [6.908, 4.828, 24.434], [0.052, 3.265, 20.383], [3.461, 8.661, 20.506], [0.066, 8.736, 19.729], [8.664, 0.731, 24.862], [0.058, 6.852, 20.506], [1.571, 2.133, 21.263], [5.988, 4.756, 20.077], [3.83, 8.714, 18.484], [4.761, 10.228, 20.701], [3.418, 8.82, 22.855], [1.072, 5.034, 20.902], [8.661, 7.416, 23.342], [9.502, 8.371, 15.516], [8.742, 4.508, 19.92], [2.23, -0.097, 13.166], [5.644, 7.532, 17.621], [8.996, 10.249, 14.492], [6.372, 10.014, 17.918], [4.171, 6.573, 14.597], [7.003, 0.45, 15.169], [6.573, 2.658, 13.22], [2.908, 6.238, 19.239], [0.481, 1.952, 17.293], [1.341, 3.753, 14.439], [7.462, 6.326, 18.53], [1.909, 4.098, 12.407], [2.115, 5.863, 14.865], [5.428, 9.566, 14.228], [4.83, 7.016, 21.224], [10.101, 5.498, 15.439], [4.461, 3.795, 17.954], [0.403, 8.785, 13.248], [-0.049, 1.317, 19.4], [3.302, 8.837, 14.16], [-0.16, 8.96, 17.459], [1.928, 5.665, 17.291], [2.266, 1.793, 14.382], [10.393, 7.907, 11.282], [2.788, 10.01, 11.04], [4.333, 2.372, 14.922], [6.997, 1.738, 19.167], [2.723, 3.545, 16.453]]}, "notes_on_the_results": {"known_limit": "Where our DFT code holds a lanthanide's 4f shell in the core, it uses pslibrary's PAW files with an added f projector. That projector was set by agreement with VASP, so a repeat in VASP isn't wholly independent. "}, "run_times": ["melt and quench of 2 cells with the learned potential PET-MAD, 64 runs (174 atoms): 2,714 to 5,619 s each on 4 vCPUs (AMD EPYC, Intel Xeon).", "r²SCAN relaxation in our DFT code, 128 runs (174 atoms): 144 to 793 s each on 16 vCPUs (AMD EPYC, Intel Xeon).", "HSE06 single point in our DFT code, 4 runs (174 atoms): 538 to 1,112 s each on 16 vCPUs (AMD EPYC, Intel Xeon)."]}